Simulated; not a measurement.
{"formula": "GdBiCu2O2S2", "space_group": "P4mm", "property": "altermagnetism and spin splitting", "method": {"name": "r²SCAN", "program": "dft", "known_error": "Its classing of a given order agreed with a second analysis for all 137 antiferromagnets in our tests, so it is as sure as the calculated order and structure."}, "notes": ["In the calculated order, spins are opposed in all of the Gd–Gd pairs at 3.84 Å and in none at 5.44 Å. The real crystal's pattern can be another.", "The values leave out spin–orbit coupling.", "The remaining notes are on the crystal's structure and ground state.", "r²SCAN binds monovalent Cu in oxides too weakly against divalent Cu and the metal, by about 0.1 eV for each Cu atom in our test against measurement. So it makes Cu₂O unstable against CuO and Cu, though the real one is stable.", "With spin–orbit coupling a gap in r²SCAN is usually too narrow, so it needn't be nearer the real one than the gap without.", "r²SCAN can choose the wrong magnetic order, or give one to a crystal that really has none."], "values": {"is_altermagnet": false, "largest_spin_moment_within_a_sphere_μB": 6.85}, "structure": {"cell": {"a": 3.844, "c": 8.521}, "sites": [["Gd", "1a", 0, 0, 0], ["Bi", "1b", 0.5, 0.5, 0.2894], ["Cu", "2c", 0.5, 0, 0.6583], ["O", "2c", 0.5, 0, 0.1475], ["S", "1a", 0, 0, 0.4978], ["S", "1b", 0.5, 0.5, 0.8322]], "relaxed_in": "r²SCAN", "starting_structure": "a calculated one from the Open Quantum Materials Database"}, "ground_state": {"method": "r²SCAN", "program": "dft", "energy_above_hull_meV_per_atom": 4, "magnetic_order": "antiferromagnetic"}, "notes_on_the_results": {"notes": ["It isn't an altermagnet, since a translation takes one spin's atoms to the other's, which makes the two spins' bands the same at every k-point. None of the orders that were searched is one.", "The remaining notes are on the crystal's structure and ground state.", "At its size, the gap in r²SCAN is typically 20 to 40% too narrow, by our tests, and can be under half the real one."]}}